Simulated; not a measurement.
{"formula": "Ga2AsP", "space_group": "P-4m2", "property": "point defect", "of": {"defect": "As vacancy"}, "method": {"name": "HSE06 supercell at one k-point, with the atoms held where r²SCAN left them after a search in PBEsol, and corrected for its size", "program": "VASP 6.6.1, with our DFT code for the band gap and the permittivities, and pydefect 0.10.1 for the correction", "known_error": "Seven anion vacancies' levels were 0.5 eV from measured ones on average."}, "notes": ["The remaining notes are on the crystal's structure and ground state.", "The gap in r²SCAN is typically 20 to 30% too narrow, by our tests."], "caution": "Some of these results are doubtful; see the notes after them.", "structure": {"cell": {"a": 3.929, "c": 5.559}, "sites": [["Ga", "2g", 0, 0.5, 0.2585], ["As", "1a", 0, 0, 0], ["P", "1c", 0.5, 0.5, 0.5]], "relaxed_in": "r²SCAN", "starting_structure": "an ordered model of a disordered alloy, made by putting other elements into a structure from the Materials Project or the Crystallography Open Database and relaxing it with the learned potential PET-OMat"}, "values": {"host_band_gap_eV": 1.89, "stable_charges": [3, 1, -1], "transition_levels": [{"charges": "+3/+1", "above_valence_band_eV": 0.02, "below_conduction_band_eV": 1.87}, {"charges": "+1/-1", "above_valence_band_eV": 0.81, "below_conduction_band_eV": 1.08}]}, "ground_state": {"method": "r²SCAN", "program": "our DFT code", "energy_above_hull_meV_per_atom": 8, "magnetic_order": "none"}, "notes_on_the_results": {"notes": ["Charges from +3 to −3 were calculated, in a supercell of 48 atoms whose images lie 10.4 Å apart. There, at one mean-value k-point, away from Γ, VASP relaxed 19 defect structures with PBEsol, and then, with r²SCAN, the best at each charge that the defect held. A relaxation stops, often at its first step in the second functional, once it is predicted to gain under 4 meV more in the first or 8 meV in the second, and that gain is counted. One that runs out of steps may have up to 50 meV left. The size correction (after Kumagai and Oba) uses a static permittivity of 12.3.", "VASP then ran HSE06 on seven of the defect's structures and on the perfect cell, with the atoms held. Those are the states that were stable in r²SCAN or might become so, and the hybrid hasn't tested any other charge. The valence-band top is the perfect cell's highest level, moved by r²SCAN's step from its k-point to the true top, and the gap of 1.9 eV is HSE06's by our DFT code.", "As the Fermi level rises through the gap, the defect's charge goes from +3 to +1, then −1. (+3/+1) lies 0.02 eV above the valence-band top and 1.87 eV below the conduction-band bottom. It takes more than one electron at once (negative U), and there the charge +2 lies 0.13 eV higher. (+1/−1) lies 0.81 eV above the valence-band top and 1.08 eV below the conduction-band bottom. It takes more than one electron at once (negative U), and there the charge 0 lies 0.21 eV higher.", "Counting from the valence-band top, the study from r²SCAN's energies, in the same gap, has (+1/−1) at 0.70 eV; (−1/−2) at 1.81 eV; (−2/−3) at 1.85 eV.", "At a charge of +3, its 4 nearest Ga (at first 2.43 Å away) move about 0.45 Å outwards. At a charge of +1, its 4 nearest Ga (at first 2.43 Å away) move by up to 0.4 Å outwards and 0.4 Å inwards. At a charge of −1, its 4 nearest Ga (at first 2.43 Å away) move about 0.35 Å inwards.", "That near the valence-band top, and at so high a charge, (+3/+1) may not lie in the gap at all, given the error of the correction for the cell's size.", "Another form of this crystal is 4 meV per atom lower, so this one may be unstable to a distortion that this supercell can't hold."]}, "run_times": {"this_property": ["Our DFT code, r²SCAN single point (4 atoms, 96 k-points): 5 s on 4 vCPUs (AMD EPYC).", "Our DFT code, HSE06 single point with band energies (4 atoms, 108 k-points, bands at 1 k-point): 13 s on 16 vCPUs (AMD EPYC).", "Our DFT code, r²SCAN single point with band energies (4 atoms, 216 k-points, bands at 4 k-points): 7 s on 4 vCPUs (AMD EPYC).", "Our DFT code, r²SCAN DFPT Γ-point phonons, permittivity and Born charges with their ground state (4 atoms, 245 k-points, 1,183-point k-mesh for the density and further k-points of its own for the field's response): 41 s on 4 vCPUs (AMD EPYC).", "pydefect, finite-size charge corrections, 28 runs: 2 to 3 s each on 4 vCPUs, summing to 58 s.", "Its runs, timed or not, include those on the perfect crystal, and the semilocal search for the defect's structures."]}}